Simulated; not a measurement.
{"material": "amorphous Zn₆₆Al₃₄ oxide", "nominal_atomic_percent": {"Al": 15.67, "O": 53.92, "Zn": 30.41}, "how_its_cells_were_made": "The learned potential PET-MAD-S 1.6 cooled 6 melts of about 102 atoms (starting temperature 3100 to 3600 K) at 68 to 78 K/ps, with its pressure corrected to DFT's, to 45% of their starting temperature, and then to 300 K in a few ps. VASP, in r²SCAN+rVV10 without spin, then relaxed each glass's atoms and volume at 0 K. Springs kept the hot anions from pairing. So fast a quench leaves more disorder than a real glass has, and the composition may really crystallise or unmix.", "cell": "Number 6 of 6. One cell's values scatter about the glass's.", "atoms_in_the_cell": {"Al": 16, "O": 55, "Zn": 31}, "structure": {"method": "A learned potential's quench, last relaxed in r²SCAN+rVV10 by our DFT code.", "cubic_cell_side_angstrom": 10.57, "positions_angstrom": {"Al": [[4.29, 2.72, 10.25], [2.29, 4.78, 0.91], [6.09, 4.66, 8.52], [1.95, 9.94, 9.16], [6.41, 7.78, 8.72], [4.39, 6.25, 3.75], [6.52, 7.99, 5.72], [2.84, 4.57, 8.62], [4.23, 9.28, 7.06], [8.55, 6.42, 9.9], [7.49, 2.65, 3.23], [0.24, 10.26, 4.06], [0.73, 4.77, 6.27], [5.98, 0.46, 5.49], [0.55, 10.16, 1.12], [10.13, 0.09, 6.91]], "O": [[4.38, 4.48, 3.91], [1.22, 8.34, 9.24], [9.64, 5.97, 8.55], [1.95, 0.05, 0.23], [0.27, 0.64, 2.54], [9.68, 0.03, 0.19], [4.51, 1.16, 0.47], [6.89, 9.59, 4.98], [2.67, 1.69, 3.26], [0.67, 8.51, 1.65], [5.23, 6.95, 5.1], [3.21, 2.8, 8.82], [9.9, 6.17, 3.32], [5.88, 1.09, 7.13], [2.7, 6.79, 3.82], [0.57, 6.63, 6.01], [4.09, 9.3, 2.04], [1.26, 3.98, 4.73], [5.83, 3.06, 9.49], [9.45, 2.91, 10.4], [5.92, 8.72, 7.3], [6.66, 3.08, 1.63], [9.93, 8.96, 6.9], [4.34, 5.39, 9.1], [2.58, 6.53, 1.01], [4.4, 10.17, 5.55], [10.57, 0.79, 5.38], [7.96, 6.98, 5.6], [8.91, 1.16, 7.65], [3.28, 7.84, 6.91], [6.83, 0.29, 9.96], [3.57, 10.11, 8.49], [5.32, 8.17, 10.08], [9.28, 3.07, 2.83], [9.71, 6.31, 0.65], [9.55, 9.06, 3.83], [7.63, 8.59, 1.77], [1.77, 9.42, 4.31], [7.68, 3.76, 7.96], [5.15, 4.21, 6.91], [1.6, 4.79, 9.85], [0.39, 3.41, 7.57], [7.15, 5.38, 10.12], [3.01, 1.99, 6.03], [7.12, 4.32, 3.86], [7.73, 0.94, 2.44], [6.48, 6.28, 7.8], [9.46, 4.56, 5.89], [3.8, 3.88, 0.9], [2.4, 5.04, 7.02], [5.14, 6.42, 2.13], [0.87, 0.46, 8.19], [6.4, 1.91, 4.53], [8.01, 8.01, 9.41], [1.12, 4.24, 2.05]], "Zn": [[1.18, 5.6, 3.62], [9.77, 4.73, 1.88], [9.93, 1.33, 9.32], [9.08, 2.95, 6.84], [4.21, 6.09, 6.77], [1.74, 2.07, 7.42], [10.39, 4.26, 9.26], [6.37, 1.18, 1.09], [4.3, 6.58, 0.08], [3.08, 3.25, 4.53], [4.94, 10.14, 9.88], [9.34, 1.61, 1.5], [4.48, 2.37, 7.24], [7.8, 9.81, 3.33], [5.39, 4.43, 2.11], [8.06, 9.51, 0.04], [8.26, 5.62, 7.12], [3.28, 0.53, 1.84], [8.52, 5.41, 4.41], [5.7, 8.29, 1.68], [2.88, 0.43, 4.76], [2.53, 8.24, 2.45], [7.58, 3.56, 10.51], [2.09, 7.82, 5.44], [0.24, 7.5, 7.83], [7.08, 1.65, 8.46], [9.44, 7.73, 2.25], [0.94, 7.18, 0.15], [9.67, 7.83, 5.33], [0.77, 2.61, 3.29], [5.89, 3.82, 5.22]]}}, "density": {"method": "The volume that VASP's r²SCAN+rVV10 gave after the learned potential's quench.", "known_error": "It was 4% from the measured density (root mean square) in 45 oxide glasses and dense films.", "g_per_cm3": 4.69}, "thermal_conductivity": {"method": "Calculated by the harmonic theory of Allen and Feldman, in r²SCAN+rVV10 without spin, by our plane-wave PAW DFT code. That relaxed the cell's atoms again at its volume, to 0.003 eV/Å, and found its force constants by perturbation theory, at 500 eV and Γ. They were interpolated to 4×4×4 wavevectors, with the long-ranged forces of the Born charges. A mode's diffusivity sums its couplings to the others by the heat flux, and we gave that sum's delta function a Gaussian's standard deviation of 1.1 meV, which is four spacings of the lower half of the modes. The modes have Bose–Einstein statistics, and the structure is frozen at every temperature. Anharmonicity, the long free paths of sound waves, any electrons' heat and a film's interfaces are left out.", "known_error": "It usually reads low, and it failed its check on films. For about 55 bulk oxide glasses at room temperature, it gave a median 0.8 of the measured value, and 0.65 to 1.1 for eight in ten. About a quarter of those were measured as diffusivities, which we multiplied by our own heat capacities. For 19 oxide and nitride films the median was 0.8 too, but that range was 0.5 to 1.6, and it predicted the changes between one laboratory's films no better than assuming none. In–Zn and In–Ga–Zn oxides read 0.45 to 0.75, and no oxide of Hf or Zr could be checked. Other temperatures are nearly unchecked, and the cold values can be much lower still, as Si₃N₄'s was at 100 K.", "cautions": ["Some of these results are doubtful; see the notes after them."], "at_300_k_w_per_m_k": 0.816, "along_x_y_and_z_at_300_k_w_per_m_k": [0.766, 0.828, 0.854], "by_temperature_w_per_m_k": {"100 K": 0.432, "150 K": 0.582, "200 K": 0.687, "250 K": 0.763, "300 K": 0.816, "400 K": 0.883, "500 K": 0.921, "600 K": 0.943}, "notes_on_the_results": {"cautions": ["In this cell, the Bragg reflections are near or over our limit for a glass, so there may be some crystalline order."]}}, "dielectric_response": {"method": "Perturbation theory in r²SCAN+rVV10 by our DFT code, on a shifted 2×2×2 mesh, with the ions' part from the harmonic modes at Γ. One soft mode can dominate that part in a cell.", "known_error": "These weren't themselves checked against measurements. In 356 oxide cells both constants were a median 2% above those of a method in VASP, whose static constant erred by about 25% against measured oxides. That one was 1.6 to 1.8 times too high for five of nine films with much La or Zr, and only 0.4 to 0.6 of the four highest measured constants, those of Nb₂O₅, SrTa₂O₆, LaLuO₃ and a bismuth borate.", "electronic_dielectric_constant": 3.51, "static_dielectric_constant": 10.5, "mean_born_charges_e": {"Al": 2.71, "O": -1.96, "Zn": 2.07}}, "run_times": ["r²SCAN+rVV10 relaxation, perturbation theory with a field and Allen–Feldman sums in our DFT code (102 atoms): 476 s on 16 vCPUs (AMD EPYC)."]}